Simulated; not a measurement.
{"formula": "Ba2HI2Cl", "space_group": "P-4m2", "property": "relaxed structure and formation energy", "method": {"name": "r²SCAN+rVV10", "program": "dft"}, "notes": ["A learned potential took the relaxation's first steps, and DFT finished it. No distortion of lower symmetry was looked for, except any that an order of spins or orbitals brings, so the crystal may be unstable against one.", "The values with spin–orbit coupling rest on a further run, with no atom moved. All the others leave it out.", "The hull is built from a list of measured and predicted phases of these elements, in the same method. Most of those were relaxed by a learned potential and then loosely by DFT, which in a few left the potential's cell as it was.", "The formation energy is relative to bcc Ba, H₂ molecules, solid I₂ and Cl₂ molecules.", "Our list of phases has no other structure of this formula, so none was compared.", "The gap of a halide in r²SCAN+rVV10 is typically 25 to 35% too narrow, by our tests."], "values": {"formation_energy_eV_per_atom": -1.984, "energy_above_hull_meV_per_atom": 59, "cohesive_energy_eV_per_atom": 3.82, "band_gap_eV": 3.4, "gap_is_direct": true, "least_direct_gap_eV": 3.4, "density_g_per_cm3": 4.79, "volume_Å3_per_atom": 32.67, "magnetic_order": "none", "formation_energy_with_spin_orbit_eV_per_atom": -1.975, "band_gap_with_spin_orbit_eV": 3.34, "least_direct_gap_with_spin_orbit_eV": 3.34, "dimensions_of_bonding": 3, "is_polar": false, "nearest_neighbours_Å": {"Ba–Cl": 2.98, "Ba–H": 2.98, "Ba–I": 3.64}, "neighbours": {"Ba": "2 H at 2.98 Å, 2 Cl at 2.98 Å (Cl–Ba–Cl 108°) and 5 I (4 at 3.64 and 1 at 3.65 Å)", "H": "4 Ba at 2.98 Å", "I": "5 Ba (4 at 3.64 and 1 at 3.65 Å)", "Cl": "4 Ba at 2.98 Å"}, "lowest_mixture_of_other_formulas": [{"formula": "BaICl", "space_group": "Pnma", "share_of_atoms": 0.5, "formation_energy_eV_per_atom": -2.617, "structure_is_by_analogy": true}, {"formula": "BaHI", "space_group": "P4/nmm", "share_of_atoms": 0.5, "formation_energy_eV_per_atom": -1.47, "structure_is_from": "the Materials Project"}], "energy_above_that_mixture_meV_per_atom": 59}, "structure": {"cell": {"a": 4.833, "c": 8.392}, "sites": [["Ba", "2g", 0, 0.5, 0.2082], ["H", "1a", 0, 0, 0], ["I", "2g", 0, 0.5, 0.643], ["Cl", "1b", 0.5, 0.5, 0]], "relaxed_in": "r²SCAN+rVV10", "before_relaxation": {"source": "a calculated one from the Open Quantum Materials Database", "space_group": "P-4m2", "cell": {"a": 4.892, "c": 8.486}, "sites": [["Ba", "2g", 0, 0.5, 0.2077], ["H", "1a", 0, 0, 0], ["I", "2g", 0, 0.5, 0.6413], ["Cl", "1b", 0.5, 0.5, 0]]}}, "notes_on_the_results": {"notes": ["Through its 2 H, 5 I and 2 Cl, Ba shares faces with 4 Ba, edges with 8 Ba, and corners with 4 Ba.", "No moments survive from a start with parallel spins.", "The band gap is direct, at Z."], "on_the_method": {"known_error": "On compounds with a large volume per atom in our tests, it missed measured formation enthalpies by 0.06 eV per atom and volumes by 1.7% on average. Its competing phases and elements may have used any of our builds. Put on one zero, their energies agreed within 0.13 meV per atom in nine of ten, but about one magnetic run in fifty ended in another state."}}, "run_times": {"relaxation_and_ground_state": ["The learned potential PET-MAD, first guess at the structure, which DFT may not use (6 atoms): 10 s on 4 vCPUs (AMD EPYC).", "r²SCAN+rVV10 single point, 2 runs (6 atoms): 5 s (36 k-points) and 15 s (75 k-points, spin-polarised) on 4 vCPUs (Intel Xeon).", "r²SCAN+rVV10 relaxation, 2 runs (6 atoms): 12 s (192 k-points, 2 steps) and 18 s (75 k-points, 6 steps) on 4 vCPUs (Intel Xeon).", "r²SCAN+rVV10 single point with band energies, 2 runs (6 atoms, 75 k-points): 14 s (bands at 28 k-points) and 17 s (bands at 59 k-points) on 4 vCPUs (Intel Xeon).", "r²SCAN+rVV10+SOC single point with band energies (6 atoms, 36 k-points, bands at 11 k-points): 16 s on 4 vCPUs (Intel Xeon).", "Together these used 7.1 vCPU-minutes."]}}